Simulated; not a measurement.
{"formula": "BaDy2PdO5", "space_group": "P4/mbm", "property": "lattice thermal conductivity", "of": {"temperature_K": 600}, "method": {"name": "the phonons' Boltzmann equation with three-phonon, four-phonon and isotope scattering, and wave-like tunnelling between branches, on forces from r²SCAN", "program": "Our DFT code, phono3py 4.13 and FourPhonon 1.3, with our own scripts for the force constants", "known_error": "In our test of r²SCAN near 300 K on 7 crystals with such strongly damped phonons, it was typically a factor of 1.4 from the measured value, and mostly too low."}, "notes": ["The conductivity is a mean over directions, for the perfect lattice as it is at 0 K, whether or not that survives to this temperature.", "The force constants were fitted to the forces in 66 randomly displaced supercells, with Born charges found by perturbation theory in our DFT code with r²SCAN.", "The strongest bonds set the cubic forces' share, which says little of a loosely held atom.", "The carriers' medians are weighted by the heat that each mode carries, and that of the free path needn't be the product of the other two. These medians follow whichever modes still carry the heat, so more scattering can raise them.", "Branches are counted from the lowest at each wavevector.", "The phonons' mesh has 441 wavevectors, and a listed mode's share of the heat is that of all its equivalent wavevectors together. The modes nearest Γ also stand for the longer waves that the mesh misses, so their shares, and those of the lowest frequencies, depend on the mesh. The four-phonon rates are sampled at random, so the lifetime and share of a mode that is scattered mostly that way can be far off.", "Tunnelling between branches is in the conductivity, and is left out of the shares of the heat and of the medians.", "The 4f levels of Dy, which scatter phonons and hold heat in a real crystal, are left out.", "Wavevectors q are in the reciprocal axes of the conventional cell.", "Our tests of these vibrations against measurement had no crystal with a partly filled 4f shell in the core.", "The remaining notes are on the crystal's structure and ground state.", "Dy is calculated as trivalent, with its 4f electrons held in the core, so their moment and levels are left out. Its PAW file is pslibrary's, regenerated with an added f projector that was set by agreement with VASP.", "The gap in r²SCAN is usually too narrow, but the 4f levels that are left out, above all Pr's and Tb's, can really lie inside a wide gap, and make the real one narrower still."], "caution": "Some of these results are doubtful; see the notes after them.", "structure": {"cell": {"a": 6.512, "c": 5.855}, "sites": [["Ba", "2a", 0, 0, 0], ["Dy", "4h", 0.1731, 0.6731, 0.5], ["Pd", "2d", 0, 0.5, 0], ["O", "2b", 0, 0, 0.5], ["O", "8k", 0.3591, 0.8591, 0.259]], "relaxed_in": "r²SCAN", "starting_structure": "a measured one from the Crystallography Open Database"}, "values": {"conductivity_W_per_m_K": 1.9, "conductivity_by_axis_W_per_m_K": {"a": 1.7, "b": 1.7, "c": 2.2}, "isotopically_pure_conductivity_W_per_m_K": 1.9, "conductivity_in_100_nm_grains_W_per_m_K": 1.7, "conductivity_by_axis_within_one_100_nm_grain_W_per_m_K": {"a": 1.6, "b": 1.6, "c": 2.0}, "frequency_below_which_heat_is_carried_in_100_nm_grains_cm-1": {"50%": 77, "90%": 403}, "percent_of_heat_by_the_lowest_three_branches_in_100_nm_grains": 51, "lattice_thermal_diffusivity_mm2_per_s": 0.66, "isochoric_heat_capacity_MJ_per_m3_K": 2.85, "heat_carriers": {"median_free_path_nm": 4.2, "median_speed_km_per_s": 2.5, "median_lifetime_ps": 2.0, "percent_of_heat_capacity_that_carries_half_the_heat": 1.5}, "frequency_below_which_heat_is_carried_cm-1": {"50%": 63, "90%": 379}, "percent_of_heat_by_frequency_cm-1": {"0 to 100": 63, "100 to 200": 17, "200 to 300": 7, "300 to 400": 4, "400 to 500": 2, "500 to 600": 0, "600 to 700": 7}, "percent_of_heat_by_branch": {"1": 16, "2": 21, "3": 19, "4": 2, "5": 3, "6": 1, "7 to 54": 39}, "modes_that_carry_the_most_heat": [{"branch": 3, "at": "q = (0, 0, 1/9)", "equivalent_wavevectors": 2, "frequency_cm-1": 36, "speed_km_per_s": 5.6, "lifetime_ps": 15, "percent_of_heat": 4.5}, {"branch": 2, "at": "q = (1/7, 0, 1/9)", "equivalent_wavevectors": 8, "frequency_cm-1": 30, "speed_km_per_s": 3.0, "lifetime_ps": 12, "percent_of_heat": 4.0}, {"branch": 3, "at": "q = (1/7, 0, 1/9)", "equivalent_wavevectors": 8, "frequency_cm-1": 49, "speed_km_per_s": 4.8, "lifetime_ps": 4.4, "percent_of_heat": 3.8}, {"branch": 3, "at": "q = (1/7, 0, 0)", "equivalent_wavevectors": 4, "frequency_cm-1": 37, "speed_km_per_s": 4.9, "lifetime_ps": 6.7, "percent_of_heat": 3.6}, {"branch": 2, "at": "q = (1/7, 0, 0)", "equivalent_wavevectors": 4, "frequency_cm-1": 23, "speed_km_per_s": 3.0, "lifetime_ps": 14, "percent_of_heat": 2.9}, {"branch": 1, "at": "q = (1/7, 0, 1/9)", "equivalent_wavevectors": 8, "frequency_cm-1": 28, "speed_km_per_s": 2.8, "lifetime_ps": 7.9, "percent_of_heat": 2.3}, {"branch": 3, "at": "q = (1/7, 1/7, 1/9)", "equivalent_wavevectors": 8, "frequency_cm-1": 62, "speed_km_per_s": 4.6, "lifetime_ps": 3.2, "percent_of_heat": 2.3}, {"branch": 2, "at": "q = (1/7, 1/7, 1/9)", "equivalent_wavevectors": 8, "frequency_cm-1": 37, "speed_km_per_s": 2.9, "lifetime_ps": 7.7, "percent_of_heat": 2.1}], "heat_capacity_weighted_anharmonic_linewidth_percent_of_frequency": 7.0, "cubic_forces_at_classical_thermal_displacements_percent_of_harmonic": 21, "four_phonon_percent_of_heat_carrying_phonons_scattering": 15, "tunnelling_percent_of_conductivity": 31}, "ground_state": {"method": "r²SCAN", "program": "our DFT code", "energy_above_hull_meV_per_atom": 0, "magnetic_order_without_4f_moments": "none"}, "notes_on_the_results": {"notes": ["The conductivity would be 14% higher without four-phonon scattering, and unchanged in the relaxation-time approximation.", "Our own correction for the longest sound waves, which phono3py's mesh samples poorly, gives 8% of the conductivity.", "The grains' walls are taken to scatter every phonon. The conductivity in grains includes 0.58 W/(m K) of tunnelling, which was calculated again with the walls' scattering added to the modes' widths. The values by axis within one grain include tunnelling.", "Tunnelling isn't calculated again for the mean values without four-phonon scattering and with one isotope of each element, but is held at 0.58 W/(m K).", "By the fitted force constants, the lowest optical mode at Γ is 73 cm⁻¹, moving the atoms mostly perpendicular to c, with 100% of its kinetic energy on Dy; and the lowest mode of the waves that double the cell, at X, is 64 cm⁻¹, moving the atoms mostly along c, with 44% of its kinetic energy on Ba and 42% on Dy. A mode can be low because its atoms are heavy, so these shares needn't show which atom is held most loosely.", "At 600 K its phonons are strongly damped. Heat then also shifts their frequencies, which is left out, and can change the value by a third or more.", "A separate calculation of its harmonic spectrum, by frozen waves, found no imaginary mode at its own wavevectors."]}, "run_times": {"this_property": ["Drawing of randomly displaced supercells: 2 s on 4 vCPUs (AMD EPYC).", "Our DFT code, r²SCAN single point, 64 runs: from 9 s (72 atoms, 4 k-points) to 32 s (90 atoms, 2×2×2 k-mesh) on 16 vCPUs (AMD EPYC), summing to 17 min.", "Our DFT code, r²SCAN single point, 6 runs (54 atoms): from 24 s (4 k-points) to 32 s (6 k-points) on 4 vCPUs (AMD EPYC), summing to 2.9 min.", "Our DFT code, r²SCAN DFPT permittivity and Born charges with their ground state (18 atoms, 54 k-points, 96-point k-mesh for the field's response in a reduced basis): 2.0 min on 16 vCPUs (AMD EPYC).", "phono3py and FourPhonon, phonon Boltzmann transport with three-phonon scattering and randomly sampled four-phonon processes, after a fit of force constants to given forces (18 atoms, 441 three-phonon q-points): 3.4 min on 16 vCPUs (AMD EPYC).", "Together these used 6.2 vCPU-hours."]}}